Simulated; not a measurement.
{"formula": "Hf3RuZn2", "space_group": "P4/mmm", "property": "Bader charges", "method": {"name": "r²SCAN, with Bader's analysis of the density", "program": "our DFT code", "known_error": "In our tests on over 100 crystals, our DFT code's and VASP's mean charges of an element differed by 0.01 e in the median, and by about 0.3 e at most, in perchlorates, where our DFT code's match a calculation with all the electrons."}, "notes": ["Sites are numbered by element in the order of the structure's list, and are given only where an element's atoms differ by 0.05 e or more.", "A Bader charge is not an oxidation state: in a salt it's usually smaller, and in an alloy it also counts how the atoms share the space.", "Our own script averages the atoms' charges, and gives any maximum of the density on a bond between two like atoms of a non-metal or metalloid to those atoms.", "Electrons between the atoms, as in an electride, count as an atom's unless the density has a maximum there.", "The values leave out spin–orbit coupling."], "structure": {"cell": {"a": 3.25, "c": 9.874}, "sites": [["Hf", "1a", 0, 0, 0], ["Hf", "2g", 0, 0, 0.338], ["Ru", "1d", 0.5, 0.5, 0.5], ["Zn", "2h", 0.5, 0.5, 0.1672]], "relaxed_in": "r²SCAN", "starting_structure": "a calculated one from the Alexandria database"}, "values": {"mean_charges_e": {"Hf": 1.29, "Ru": -1.74, "Zn": -1.07}, "charges_of_unlike_sites_e": {"Hf1": 1.1, "Hf2": 1.39}, "mean_basin_volumes_Å3": {"Hf": 15.1, "Ru": 22.0, "Zn": 18.5}}, "ground_state": {"method": "r²SCAN", "program": "our DFT code", "energy_above_hull_meV_per_atom": 23, "magnetic_order": "none"}, "run_times": {"this_property": ["Our DFT code, r²SCAN single point with Bader charges (6 atoms, 864 k-points): 24 s on 4 vCPUs (AMD EPYC)."]}}